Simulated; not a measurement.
{"formula": "K2PdS8O26", "space_group": "P-1", "property": "surface energy and band edges", "of": {"face": "(-1 1 1)", "termination": "half a plane of O, with O at 0.30 Å beneath it as cut"}, "method": {"name": "r²SCAN on a slab, with HSE06 for the band edges that are marked so", "program": "dft", "known_error": "In our tests on ten faces, ionisation energies were on average 0.4 eV off in HSE06 and 0.8 in r²SCAN, and up to 1.1 and 1.7 too low (MgO), and seven faces' affinities 0.3 and 0.4 eV off on average, and up to 0.9 and 1.2; the surface energy is untested."}, "notes": ["The band edges are the crystal's own, and leave out the face's states in the gap.", "The cut leaves half of one plane on each side, and a face that ends in a whole plane can have very different values.", "The cut breaks 6.5 K–O (2.79 to 2.92 Å) bonds per nm², for the two new faces together.", "The slab is bare and stoichiometric. A learned potential (PET-OMat) chose its cut and starting positions, from which r²SCAN relaxed it, with its middle held. A reconstruction may have been missed.", "The remaining notes are on the crystal's structure and ground state.", "In our tests on compounds of Rh, Ir, Pd, Pt or Au with oxygen or a halogen, the gap in r²SCAN was typically 30 to 50% narrower than HSE06's, which may itself be too wide."], "caution": "Some of these results are doubtful; see the notes after them.", "structure": {"cell": {"a": 7.427, "b": 8.743, "c": 8.993, "alpha": 79.04, "beta": 90.18, "gamma": 71.87}, "sites": [["K", "2i", 0.3737, 0.7329, 0.6461], ["Pd", "1a", 0, 0, 0], ["S", "2i", 0.1292, 0.6838, 0.2725], ["S", "2i", 0.1706, 0.1741, 0.2048], ["S", "2i", 0.2784, 0.2205, 0.6884], ["S", "2i", 0.3752, 0.3071, 0.9675], ["O", "2i", 0.0207, 0.7535, 0.7623], ["O", "2i", 0.083, 0.3573, 0.6822], ["O", "2i", 0.089, 0.7616, 0.1097], ["O", "2i", 0.149, 0.7863, 0.373], ["O", "2i", 0.1937, 0.3291, 0.0588], ["O", "2i", 0.2041, 0.0348, 0.1252], ["O", "2i", 0.2538, 0.5194, 0.2939], ["O", "2i", 0.2574, 0.071, 0.6653], ["O", "2i", 0.3219, 0.1457, 0.3146], ["O", "2i", 0.3547, 0.46, 0.87], ["O", "2i", 0.3505, 0.1766, 0.8672], ["O", "2i", 0.4009, 0.2956, 0.605], ["O", "2i", 0.4578, 0.7813, 0.9375]], "relaxed_in": "r²SCAN", "starting_structure": "a calculated one from the Materials Project", "slab": {"atoms": 185, "thickness_A": 22.0, "surface_cell": {"a": 11.29, "b": 11.65, "gamma": 110.3}}}, "values": {"surface_energy_J_per_m2": 0.086, "ionisation_energy_eV": 7.71, "electron_affinity_eV": 5.64, "ionisation_energy_hse06_eV": 8.88, "electron_affinity_hse06_eV": 5.07, "gap_at_face_eV": 1.94, "filled_surface_states_above_valence_top_eV": 0.13, "tensile_surface_stress_averaged_over_directions_N_per_m": 0.2, "outer_atoms_move_out_from_slab_middle_A": {"O": {"least": -0.77, "greatest": 0.17}}}, "ground_state": {"method": "r²SCAN", "program": "dft", "energy_above_hull_meV_per_atom": 0, "magnetic_order": "none"}, "notes_on_the_results": {"notes": ["Relaxing moves O atoms by up to 1.0 Å, so the values are of a face that has rearranged, and may no longer end as it was cut.", "The face is weakly bound and r²SCAN lacks long-range dispersion forces, so its surface energy may be too low.", "The remaining notes are on the crystal's structure and ground state.", "The crystal's relaxation moved far from the starting structure."]}, "run_times": {"this_property": ["The learned potential PET-OMat, first guess at the structure, which DFT may not use (37 atoms): 13 s on 4 vCPUs (AMD EPYC).", "The learned potential PET-OMat, screening and relaxations of candidate slabs, 3 runs (at most 128 atoms): from 2.0 min (1 face) to 7.3 min (12 faces) on 16 vCPUs (Intel Xeon), summing to 13 min.", "r²SCAN relaxation in a fixed cell, 6 runs (cell with vacuum): from 64 s (74 atoms, 6 k-points, 13 steps) to 3.6 min (185 atoms, 4 k-points, 12 steps) on 16 vCPUs (AMD EPYC), summing to 12 min.", "r²SCAN single point, 12 runs: from 9 s (37 atoms, 3×3×3 k-mesh) to 66 s (185 atoms, 4 k-points, cell with vacuum) on 16 vCPUs (AMD EPYC), summing to 5.4 min.", "r²SCAN single point with band energies, 5 runs: from 9 s (37 atoms, 18 k-points, bands at 1 k-point) to 2.8 min (185 atoms, 4 k-points, bands at 14 k-points, cell with vacuum) on 16 vCPUs (AMD EPYC), summing to 7.0 min.", "HSE06 single point with band energies (37 atoms, 18 k-points, bands at 4 k-points): 27 s on 32 vCPUs (AMD EPYC).", "HSE06 single point, 3 runs (4 k-points, cell with vacuum): from 71 s (74 atoms) to 5.0 min (111 atoms) on 16 vCPUs (AMD EPYC), summing to 7.7 min.", "Together these used 12 vCPU-hours.", "These runs were for 3 cuts of its faces together."]}}